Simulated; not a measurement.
{"formula": "HfCoSb", "space_group": "F-43m", "property": "point defect", "of": {"defect": "Hf vacancy"}, "method": {"name": "HSE06 supercell at one k-point, with the atoms held where r²SCAN left them after a search in PBEsol, and corrected for its size", "program": "VASP 6.6.1, with our DFT code for the band gap and the permittivities, and pydefect 0.10.1 for the correction"}, "notes": ["Each charge's spin was chosen at a k-point that splits degenerate levels, and in PBEsol unless another came close there, so a higher one may be the true one.", "HSE06 may make the gap of a non-magnetic compound of Co far too wide, as it does pyrite's by over 1 eV, so levels may lie nearer one edge or both than is given.", "The remaining notes are on the crystal's structure and ground state.", "The gap in r²SCAN is typically 20 to 30% too narrow, by our tests."], "caution": "Some of these results are doubtful; see the notes after them.", "structure": {"cell": {"a": 6.028}, "sites": [["Hf", "4a", 0, 0, 0], ["Co", "4c", 0.25, 0.25, 0.25], ["Sb", "4b", 0.5, 0.5, 0.5]], "relaxed_in": "r²SCAN", "starting_structure": "a calculated one from the Open Quantum Materials Database"}, "values": {"host_band_gap_eV": 1.48}, "ground_state": {"method": "r²SCAN", "program": "our DFT code", "energy_above_hull_meV_per_atom": 0, "magnetic_order": "none"}, "notes_on_the_results": {"notes": ["Charges from +2 to −4 were calculated, in a supercell of 48 atoms whose images lie 10.4 Å apart. There, at one mean-value k-point, away from Γ, VASP relaxed 17 defect structures with PBEsol, and then, with r²SCAN, the best at each charge that the defect held. A relaxation stops, often at its first step in the second functional, once it is predicted to gain under 4 meV more in the first or 8 meV in the second, and that gain is counted. One that runs out of steps may have up to 50 meV left. The size correction (after Kumagai and Oba) uses a static permittivity of 24.", "VASP then ran HSE06 on seven of the defect's structures and on the perfect cell, with the atoms held. Those are the states that were stable in r²SCAN or might become so, and the hybrid hasn't tested any other charge. The valence-band top is the perfect cell's highest level, moved by r²SCAN's step from its k-point to the true top, and the gap of 1.5 eV is HSE06's by our DFT code. These values leave out spin–orbit coupling, which narrows the ground state's gap by 0.03 eV.", "The study in r²SCAN has these doubts. At a charge of 0 the search missed a lower structure, that of the next charge, so its energy and levels aren't settled. That charge may be the lowest in mid-gap, so the energy there isn't settled. The hybrid ran only on its structures, so a level beside a charge of 0 isn't settled here either.", "A carrier is widely spread in the hybrid. In so small a cell its exchange with itself and the size correction then make its level too deep, so that isn't settled.", "As the Fermi level rises through the gap, the defect's charge seems to go from +1 to 0, then −1. (+1/0) isn't settled, and came out 0.31 eV above the valence-band top and 1.17 eV below the conduction-band bottom. (0/−1) isn't settled, and came out 1.31 eV above the valence-band top and 0.17 eV below the conduction-band bottom.", "Counting from the valence-band top, the study from r²SCAN's energies, in the same gap, has (+1/−1) at 0.29 eV; (−1/−2) at 1.11 eV; (−2/−3) at 1.14 eV; (−3/−4) at 1.28 eV. Not all of that study's levels are settled.", "At a charge of 0, with two unpaired electrons and 78% of the atoms' spin on four Co, its 4 nearest Co (at first 2.61 Å away) move about 0.05 Å inwards, and its 6 nearest Sb (at first 3.01 Å away) move by under 0.05 Å on average. At a charge of −1, with three unpaired electrons and 76% of the atoms' spin on four Co, its 4 nearest Co (at first 2.61 Å away) move by under 0.05 Å on average, and its 6 nearest Sb (at first 3.01 Å away) move about 0.05 Å inwards. At a charge of +1, with one unpaired electron and 69% of the atoms' spin on four Co, its 4 nearest Co (at first 2.61 Å away) move about 0.1 Å inwards, and its 6 nearest Sb (at first 3.01 Å away) move by under 0.05 Å on average.", "At a charge of −2, HSE06 leaves a force of 0.7 eV/Å, net of any in the perfect cell, on an atom of a localised state that misses being stable by 0.22 eV, so that state might gain up to some tenths of an eV by relaxing. At a charge of +1 a carrier has a wide orbital, which in so small a cell gains up to 0.15 eV too much by exchange with itself, so it may be bound that much less.", "At a charge of +1 and 0 the host's own atoms have taken moments in the hybrid, which the runs without spin lack. That can make it far too stable, so these levels and energies can't be trusted. This method has missed carriers that trap themselves on low-spin Co in its oxides, so it may miss one on Co here, and a level near a band edge may in truth be deeper."], "on_the_method": {"known_error": "This sort of defect wasn't checked systematically, but donors' levels deeper than 0.1 eV were 0.3 eV from measured ones on average, and anion vacancies' 0.5 eV."}}, "run_times": {"this_property": ["Our DFT code, r²SCAN single point (3 atoms, 6×6×6 k-mesh): 4 s on 4 vCPUs (Intel Xeon).", "Our DFT code, HSE06 single point with band energies (3 atoms, 7×7×7 k-mesh, bands at 4 k-points): 31 s on 16 vCPUs (Intel Xeon).", "Our DFT code, r²SCAN single point with band energies (3 atoms, 7×7×7 k-mesh, bands at 4 k-points): 3 s on 4 vCPUs (Intel Xeon).", "Our DFT code, r²SCAN DFPT Γ-point phonons, permittivity and Born charges with their ground state (3 atoms, 7×7×7 k-mesh, further k-points of its own for the field's response): 13 s on 4 vCPUs (AMD EPYC).", "pydefect, finite-size charge corrections, 26 runs: 1 to 4 s each on 4 vCPUs, summing to 58 s.", "Its runs, timed or not, include those on the perfect crystal, and the semilocal search for the defect's structures."]}}